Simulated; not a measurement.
{"formula": "Ba3Te2Br", "space_group": "C2/m", "property": "Bader charges", "method": {"name": "r²SCAN+rVV10, with Bader's analysis of the density", "program": "our DFT code", "known_error": "In our tests on over 100 crystals, our DFT code's and VASP's mean charges of an element differed by 0.01 e in the median, and by about 0.3 e at most, in perchlorates, where our DFT code's match a calculation with all the electrons."}, "notes": ["A Bader charge is not an oxidation state: in a salt it's usually smaller, and in an alloy it also counts how the atoms share the space.", "Our own script averages the atoms' charges, and gives any maximum of the density on a bond between two like atoms of a non-metal or metalloid to those atoms.", "Electrons between the atoms, as in an electride, count as an atom's unless the density has a maximum there.", "The values leave out spin–orbit coupling."], "values": {"mean_charges_e": {"Ba": 1.32, "Te": -1.51, "Br": -0.93}, "mean_basin_volumes_Å3": {"Ba": 30.5, "Te": 54.3, "Br": 42.7}}, "structure": {"cell": {"a": 8.438, "b": 14.61, "c": 8.364, "beta": 109.6}, "sites": [["Ba", "4i", 0.2522, 0, 0.7523], ["Ba", "8j", 0.25, 0.334, 0.7521], ["Te", "2a", 0, 0, 0], ["Te", "2d", 0, 0.5, 0.5], ["Te", "4g", 0, 0.3331, 0], ["Br", "4h", 0, 0.1664, 0.5]], "relaxed_in": "r²SCAN+rVV10", "starting_structure": "a calculated one from the Alexandria database"}, "ground_state": {"method": "r²SCAN+rVV10", "program": "our DFT code", "energy_above_hull_meV_per_atom": 6, "magnetic_order": "none"}, "run_times": {"this_property": ["Our DFT code, r²SCAN+rVV10 single point with Bader charges (12 atoms, 192 k-points): 49 s on 16 vCPUs (Intel Xeon)."]}}